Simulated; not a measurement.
{"formula": "Rb2CuTaS4", "space_group": "Fddd", "property": "band gap", "method": {"name": "HSE06, without phonons or spin–orbit coupling, but for the values that name the coupling", "program": "dft", "known_error": "In our tests on nine compounds of Cu with an early transition metal, HSE06 was usually too wide, by 0.3 eV on average, and in two such oxides of Ag it was within 0.25."}, "notes": ["HSE06's band edges were sought on its k-mesh, at points where the ground state's bands lie at or near their edges, and where its own levels pointed to a narrower gap. So a place that symmetry doesn't fix is usually taken from those bands, and is only rough.", "The change that spin–orbit coupling makes to the gap is from HSE06 made self-consistent with it.", "Coordinates of k are in the reciprocal axes of the conventional cell."], "structure": {"origin_choice": 2, "cell": {"a": 5.555, "b": 13.391, "c": 23.633}, "sites": [["Rb", "16g", 0.125, 0.125, 0.4467], ["Cu", "8a", 0.125, 0.125, 0.125], ["Ta", "8b", 0.125, 0.125, 0.625], ["S", "32h", 0.1182, 0.2771, 0.9296]], "relaxed_in": "r²SCAN+rVV10", "starting_structure": "a measured one from the Crystallography Open Database"}, "values": {"band_gap_eV": 3.42, "gap_type": "indirect", "valence_top_at": "near k = (0.49, 0, 0)", "conduction_bottom_at": "near k = (0, 0, 0.67)", "least_direct_gap_eV": 3.59, "least_direct_gap_at": "near k = (0.48, 0, 0)", "band_gap_with_spin_orbit_eV": 3.4, "least_direct_gap_with_spin_orbit_eV": 3.58}, "ground_state": {"method": "r²SCAN+rVV10", "program": "dft", "energy_above_hull_meV_per_atom": 0, "band_gap_eV": 2.59, "band_gap_with_spin_orbit_eV": 2.57, "magnetic_order": "none"}, "run_times": {"this_property": ["HSE06 single point with band energies, 2 runs (16 atoms): 26 s (12 k-points, bands at 4 k-points) and 44 s (30 k-points, bands at 8 k-points) on 16 vCPUs (AMD EPYC).", "HSE06+SOC single point with band energies (16 atoms, 12 k-points, bands at 4 k-points): 89 s on 32 vCPUs (AMD EPYC).", "Together these used 66 vCPU-minutes."]}}